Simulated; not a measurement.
{"formula": "Mg5CoO6", "space_group": "C2/m", "property": "refractive index and optical absorption", "method": {"name": "r²SCAN+U by independent particles, moved to HSE06's gap, without excitons, local fields, phonons or spin–orbit coupling", "program": "dft", "known_error": "We have no test on magnets, and in our tests on 54 other crystals with direct gaps over 1.2 eV, it missed the refractive index measured below the gap by 3% on average."}, "notes": ["In a magnet one shift for all transitions is crude, and those within an ion's own shell, which colour many such crystals, are missing.", "The onsets share the error of HSE06's gap. In our tests on 44 magnetic insulators of 3d metals, HSE06 missed the measured gap, mostly an edge of absorption, by 0.7 eV on average, and was usually too wide.", "The remaining notes are on the crystal's structure and ground state.", "In our tests on oxides, the gap in r²SCAN with a U missed measured ones by 0.5 eV on average, and was about as often too wide as too narrow.", "r²SCAN+U can choose the wrong magnetic order, or give one to a crystal that really has none."], "caution": "Some of these results are doubtful; see the notes after them.", "values": {"refractive_index_at_long_wavelengths": 1.75, "electronic_permittivity": 3.06, "refractive_index_at_589_nm": 1.77, "birefringence_at_long_wavelengths": 0.003, "birefringence_at_589_nm": 0.003, "abbe_number": 56, "onset_of_direct_absorption_at_1_per_μm_eV": 4.93, "onset_above_band_gap_eV": 0.38, "onset_of_direct_absorption_at_10_per_μm_eV": 6.65, "direct_absorption_at_589_nm_per_μm": 0, "efficiency_of_an_ideal_solar_cell_0.5_μm_thick_by_direct_absorption_percent": 0.0}, "structure": {"cell": {"a": 5.159, "b": 8.944, "c": 5.165, "beta": 109.53}, "sites": [["Mg", "2a", 0, 0, 0], ["Mg", "4g", 0, 0.3346, 0], ["Mg", "4h", 0, 0.1674, 0.5], ["Co", "2d", 0, 0.5, 0.5], ["O", "4i", 0.2467, 0, 0.7537], ["O", "8j", 0.2473, 0.1688, 0.2478]], "relaxed_in": "r²SCAN+U (U = 2.3 eV on Co)", "starting_structure": "a calculated one from the Alexandria database"}, "ground_state": {"method": "r²SCAN+U", "program": "dft", "energy_above_hull_meV_per_atom": 2, "magnetic_order": "antiferromagnetic"}, "notes_on_the_results": {"notes": ["Every transition is moved up by 1.14 eV, which makes the least direct gap 4.61 eV, as in HSE06. The band gap in HSE06 is 4.55 eV, and without phonons nothing is absorbed between the two.", "The transition across r²SCAN+U's least direct gap is forbidden or nearly so: its Kane energy 2|p|²/m is under 0.01 eV. No transition at that point up to 3.0 eV higher has a mean Kane energy of 1 eV.", "Direct absorption that is under 1 per μm, but can still matter in a thick piece, begins at the least direct gap of 4.61 eV.", "Some polarisation reaches 1 per μm at 4.73 eV, but from 5.03 to 5.63 eV none does, and only at 5.70 eV do they all. The first polarisation lies along b and the last along b, 0° apart. In between, the strongest absorption falls back to 0.00 per μm, at 5.29 eV.", "Up to 12 eV, the mean ε₂, smoothed, has peaks of 2.0 at 7.8 eV and 2.7 at 11.1 eV.", "A weaker band lies below the main absorption, and the onset at 1 per μm may be either's."]}, "run_times": {"this_property": ["HSE06 single point with band energies (24 atoms, 30 k-points, bands at 5 k-points, spin-polarised): 61 s on 16 vCPUs (AMD EPYC).", "r²SCAN+U single point with independent-particle optics, 2 runs (24 atoms, 196 k-points, spin-polarised): 53 s (1 k-point for the optics, 44 empty bands) and 23 min (67 empty bands) on 16 vCPUs (AMD EPYC).", "Together these used 6.7 vCPU-hours."]}}